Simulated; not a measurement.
{"formula": "Eu3Pt2", "space_group": "R-3", "property": "plasma frequency and Fermi velocity", "method": {"name": "r²SCAN", "program": "The DFT code and BoltzTraP2 26.3.1", "known_error": "In our tests on 28 metals, its plasma frequencies missed the measured ones by 13% in the median and were mostly too high, most of all in the magnets Fe and FeSn, at 1.7 and 2.6 times the measured."}, "notes": ["BoltzTraP2 interpolated the bands from 736 irreducible k-points. The sums over the Fermi surface are at 300 K, without spin–orbit coupling. The plasma frequency is Drude's, unscreened. All electrons are taken to have one mean free path λ, which isn't calculated. Correlations that make electrons heavier are left out.", "These are the figures of the magnetic order that is given, and can change much with that order.", "The remaining notes are on the crystal's structure and ground state.", "r²SCAN puts Eu's filled 4f levels too high, which narrows the gap of a compound of divalent Eu or closes it, and its volume can be 5% too small.", "r²SCAN can choose the wrong magnetic order in a metal."], "caution": "The crystal's structure or ground state is in some doubt; see the notes after the results.", "structure": {"cell": {"a": 8.964, "c": 17.4}, "sites": [["Eu", "3a", 0, 0, 0], ["Eu", "6c", 0, 0, 0.1986], ["Eu", "18f", 0.0078, 0.2608, 0.5933], ["Pt", "18f", 0.0199, 0.6141, 0.569]], "relaxed_in": "r²SCAN", "starting_structure": "a calculated one from the Materials Project"}, "values": {"plasma_frequency_eV": 1.79, "rms_fermi_velocity_1e5_m_per_s": 2.38, "resistivity_times_mean_free_path_1e-16_ohm_m2": 43.1, "lowest_plasma_frequency_eV": 1.7, "highest_plasma_frequency_eV": 1.95, "resistivity_times_mean_free_path_along_best_axis_1e-16_ohm_m2": 37.9, "resistivity_times_mean_free_path_along_worst_axis_1e-16_ohm_m2": 46.3, "spin_polarisation_of_current_percent": -47}, "ground_state": {"method": "r²SCAN", "program": "dft", "energy_above_hull_meV_per_atom": 0, "magnetic_order": "ferromagnetic"}, "notes_on_the_results": {"notes": ["The plasma frequency is 1.70 eV in the ab plane and 1.95 along c, with a root mean square of 1.79.", "The resistivity times λ is 46.3 × 10⁻¹⁶ Ω m² in the ab plane and 37.9 along c, with a harmonic mean of 43.1.", "The mean plasma frequency is 0.92 eV for the majority spin and 1.54 eV for the minority spin, which add in squares. In these sums the two spins have 0.39 and 0.19 states per eV and atom, with root-mean-square velocities of 1.49 and 3.60 × 10⁵ m/s. With one relaxation time, the current's spin polarisation is 47%, in favour of the minority spin.", "The remaining notes are on the crystal's structure and ground state.", "Spin–orbit coupling takes the ground state's density of states at the Fermi level from 0.69 to 1.60 per eV per atom. So large a change may come from a sharp peak, and is then unreliable."]}, "run_times": {"this_property": ["r²SCAN single point with band energies, 14 runs (15 atoms, 324 k-points, spin-polarised): from 71 s (bands at 40 k-points) to 2.7 min (bands at 160 k-points) on 16 vCPUs, summing to 27 min.", "BoltzTraP2, band interpolation and Boltzmann transport, 4 runs (15 atoms): from 8 s (71 bands, 40 irreducible k-points) to 17 s (72 bands, 736 irreducible k-points) on 4 vCPUs (AMD EPYC), summing to 43 s.", "Together these used 7.4 vCPU-hours."]}}